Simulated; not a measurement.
{"formula": "Ag2BeSnSe4", "space_group": "I-42m", "property": "Seebeck coefficient against doping and temperature", "of": {"carriers": "electrons"}, "method": {"name": "Boltzmann equation at a constant relaxation time, on r²SCAN's bands with spin–orbit coupling and without rVV10", "program": "The DFT code and BoltzTraP2 26.3.1", "known_error": "In our tests on six undoped semimetals at 300 K, it had the wrong sign in four, and missed the measured coefficients by 9 to 177 μV/K. In later tests with the DFT code on ScAs and WSi₂, whose bands overlap by over 1 eV, it had the right signs, and missed their small coefficients by up to 7 μV/K. In our tests on 18 doped crystals with gaps under 1 eV in r²SCAN, it missed 76 measured coefficients by 24 μV/K in the median, and nine in ten by under 100."}, "notes": ["BoltzTraP2 interpolated the bands from 148 k-points that symmetry leaves distinct, and misses further points near the edges by about 2 meV.", "The undoped values hang on the gap, and the coefficient above all on the assumption that electrons and holes have the same relaxation time.", "Each mass is that of one parabolic band with as many electrons and the same conductivity or Seebeck coefficient. Those are of the electrons alone, and count the undoped crystal's own among them.", "The values without an axis are for grains of all orientations side by side.", "While one sign of carrier conducts, the coefficient depends on how the relaxation time changes with energy, and not on its length. The second set of values has scattering in proportion to the density of states, which in doped crystals missed measurements by more, nearly always falling short, and sometimes had the wrong sign.", "Doping only moves the Fermi level in the static crystal's bands, which is crude at 10²¹ per cm³. Phonon drag and polarons are left out, and whether the crystal can be so doped or so heated isn't calculated.", "The remaining notes are on the crystal's structure and ground state.", "The ground state's two gaps alone don't show whether spin–orbit coupling has inverted the bands.", "r²SCAN+rVV10 puts Cu's and Ag's filled d levels too high, so such a compound's gap is typically 0.6 to 1.1 eV too narrow, and can close."], "caution": "Some of these results are doubtful; see the notes after them.", "values": {"net_doping_per_cm3": [1e+18, 1e+19, 1e+20, 1e+21], "seebeck_coefficient_microvolt_per_K": {"300 K": [-186, -73, -64, null], "600 K": [-122, -147, -114, null], "900 K": [-103, -135, -155, null]}, "seebeck_coefficient_with_scattering_by_density_of_states_microvolt_per_K": {"300 K": [-128, -15, 31, null], "600 K": [-110, -51, 32, null], "900 K": [-77, -62, 9, null]}, "seebeck_coefficient_by_axis_microvolt_per_K": {"a": {"300 K": [-185, -72, -66, null], "600 K": [-135, -148, -119, null], "900 K": [-121, -149, -162, null]}, "c": {"300 K": [-189, -80, -51, null], "600 K": [-50, -137, -85, null], "900 K": [-6, -56, -111, null]}}, "conductivity_over_relaxation_time_1e18_per_ohm_m_s": {"300 K": [0.29, 1.9, 9.7, null], "600 K": [0.83, 1.7, 9.0, null], "900 K": [2.3, 2.7, 8.3, null]}, "conductivity_over_relaxation_time_by_axis_1e18_per_ohm_m_s": {"a": {"300 K": [0.38, 2.5, 12, null], "600 K": [1.1, 2.2, 12, null], "900 K": [2.9, 3.4, 11, null]}, "c": {"300 K": [0.11, 0.82, 4.3, null], "600 K": [0.39, 0.75, 3.6, null], "900 K": [1.1, 1.2, 3.1, null]}}, "undoped_seebeck_coefficient_microvolt_per_K": {"300 K": -192, "600 K": -106, "900 K": -98}, "undoped_seebeck_coefficient_with_scattering_by_density_of_states_microvolt_per_K": {"300 K": -245, "600 K": -118, "900 K": -78}, "undoped_seebeck_coefficient_by_axis_microvolt_per_K": {"a": {"300 K": -213, "600 K": -123, "900 K": -117}, "c": {"300 K": -70, "600 K": -20, "900 K": 0}}, "undoped_conductivity_over_relaxation_time_1e18_per_ohm_m_s": {"300 K": 0.068, "600 K": 0.77, "900 K": 2.3}, "undoped_conductivity_over_relaxation_time_by_axis_1e18_per_ohm_m_s": {"a": {"300 K": 0.087, "600 K": 0.97, "900 K": 2.9}, "c": {"300 K": 0.03, "600 K": 0.37, "900 K": 1.1}}, "undoped_carriers_of_each_sign_per_cm3": {"300 K": 2e+17, "600 K": 3.5e+18, "900 K": 1.6e+19}, "fermi_level_above_the_conduction_band_bottom_eV": {"300 K": [0.02, 0.14, 0.34, null], "600 K": [0.03, 0.11, 0.31, null], "900 K": [0.08, 0.1, 0.26, null]}, "conductivity_mass_in_electron_masses": {"300 K": [0.1, 0.15, 0.29, null], "600 K": [0.15, 0.18, 0.31, null], "900 K": [0.24, 0.25, 0.35, null]}, "seebeck_mass_in_electron_masses": {"300 K": [0.09, 0.12, 0.47, null], "600 K": [0.13, 0.16, 0.46, null], "900 K": [0.26, 0.28, 0.48, null]}, "highest_power_factor_over_relaxation_time_1e10_W_per_m_K2_s": {"300 K": 4.8, "600 K": 15, "900 K": 27}, "doping_at_that_power_factor_per_cm3": {"300 K": 2e+20, "600 K": 3e+20, "900 K": 4e+20}, "seebeck_coefficient_at_that_power_factor_microvolt_per_K": {"300 K": -53, "600 K": -90, "900 K": -109}, "with_a_coefficient_of_at_least_100_microvolt_per_K": {"highest_power_factor_over_relaxation_time_1e10_W_per_m_K2_s": {"300 K": 1.1, "600 K": 14}, "doping_at_that_power_factor_per_cm3": {"300 K": 2e+18, "600 K": 2e+20}, "seebeck_coefficient_at_that_power_factor_microvolt_per_K": {"300 K": -135, "600 K": -100}}, "gap_of_these_bands_eV": 0.13}, "structure": {"cell": {"a": 5.52, "c": 12.643}, "sites": [["Ag", "4d", 0, 0.5, 0.25], ["Be", "2a", 0, 0, 0], ["Sn", "2b", 0, 0, 0.5], ["Se", "8i", 0.2254, 0.2254, 0.1116]], "relaxed_in": "r²SCAN+rVV10", "starting_structure": "a calculated one, made by putting other elements into a structure from the Materials Project or the Crystallography Open Database and relaxing it with the learned potential PET-OMat"}, "ground_state": {"method": "r²SCAN+rVV10", "program": "dft", "energy_above_hull_meV_per_atom": 54, "magnetic_order": "none"}, "notes_on_the_results": {"notes": ["The undoped crystal's own electrons and holes change the coefficient by 10 μV/K or more up to 10¹⁹ per cm³ at 600 K and up to 10¹⁹ at 900 K, and the second set's often at heavier doping and lower temperature too. Those values hang on the gap, and on giving electrons and holes the same relaxation time. r²SCAN usually makes a gap too narrow. HSE06 gives these bands a gap of 0.64 eV.", "The bands have a gap of 0.13 eV, against a gap of 0.19 eV without spin–orbit coupling. A narrow gap or an overlap can change much with the method, and these results with it.", "Within 0.3 eV of their bottom, the conduction bands have minima at Γ (one valley) and at the zone-boundary point k = (0.5, 0.5, 0) (2 valleys, 0.29 eV higher). Here k is in the reciprocal axes of the conventional cell. Valleys with a barrier of under 15 meV between them count as one.", "A null Seebeck coefficient at one doping is where the Fermi level would lie over 0.5 eV beyond the gap, which wasn't calculated.", "The highest power factor is sought among the dopings of 10¹⁷ to 10²¹ per cm³ that give the coefficient the carriers' own sign, and leave the Fermi level within 0.5 eV of the gap. At 300 and 600 K its coefficient is under 100 μV/K in size, so the carriers' own conduction of heat would leave a poor thermoelectric."]}, "run_times": {"this_property": ["r²SCAN single point, 2 runs (8 atoms): 7 s (75 k-points) and 14 s (200 k-points) on 4 vCPUs (AMD EPYC).", "r²SCAN single point with band energies, 3 runs (8 atoms, 147 k-points): from 9 s (bands at 3 k-points) to 18 s (bands at 70 k-points) on 4 vCPUs (AMD EPYC), summing to 37 s.", "r²SCAN+SOC single point with band energies, 4 runs (8 atoms, 147 k-points): from 15 s (bands at 27 k-points) to 24 s (bands at 54 k-points) on 16 vCPUs (AMD EPYC), summing to 77 s.", "BoltzTraP2, band interpolation and Boltzmann transport (8 atoms, 8 bands, 148 irreducible k-points): 8 s on 4 vCPUs (AMD EPYC).", "BoltzTraP2, band interpolation and search for valleys (8 atoms, 8 bands, 148 irreducible k-points): 9 s on 4 vCPUs (AMD EPYC).", "Together these used 26 vCPU-minutes."]}}